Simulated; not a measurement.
{"material": "amorphous SiO₂/largely crystalline HfO₂ with an oxide layer of 75% Dy and 25% Y", "family": "dipole layers between amorphous silica and largely crystalline hafnia", "design": {"dopant": "Y", "codopant": "Dy", "share": 75}, "added_cations_1e14_per_cm2": {"Dy": 5.44, "Y": 1.81}, "method": "Learned potentials made this structure. NEP89 quenched the two films, and PET-MAD relaxed them, and then, with every mass set to 25 u, melted the middle of the stack at 5000 K, held it at 3200 K for 4.5 ps, cooled it to 1400 K in 9 ps and then to 100 K, and relaxed it. r²SCAN in our DFT code at 500 eV (PAW, Γ point, dipole correction) then relaxed it for up to 12 steps, towards 0.12 eV/Å. Atoms tagged 0 stayed where the potentials put them, and those tagged 2 moved as one body. The undoped stacks' and crystalline oxides' values were calculated beforehand in our DFT code, with the same PAW files. A threshold shift is the vacuum step of a blank, which is the same stack with a layer of HfO₂, less this stack's. The learned potential is poor for open 4f shells, so it melted Y in place of Dy, and only the DFT relaxation tells the two apart. There Dy is trivalent, with its 4f electrons held in the core, so their levels are left out of the gap.", "check_against_measurements": "This method missed its check: for six elements, differences between mean shifts were 0.32 V off, where 0.25 was allowed and predicting no change gives 0.44. That supports a large change's direction, and not its size. The other quantities are unchecked. Measured with Dy alone, in other stacks: about −0.25 V from a 1 nm cap, of which an unknown share reached the interface (Van Elshocht et al., Journal of Vacuum Science and Technology B 27, 209, 2009). Measured with Y alone, in other stacks: −0.14 V for 0.1 nm of its oxide, and −0.22 V for 0.7 nm (Zheng et al., IEEE Transactions on Electron Devices, 2022).", "limits": "There is no silicon channel, gate metal or fixed charge, and the layer was put at the interface by hand. The potentials have no explicit long-range electrostatics. PET-MAD's energies favour large dipoles more than r²SCAN's do, so it probably exaggerates differences between layers. The slab's free faces can set its gap. The melt's height is fixed by an assumed volume for each oxide, which the added thickness mostly repeats.", "note": "This is one small glass. Its step scatters from glass to glass by 0.6 to 1.2 V, depending on the layer, so only the mean of many is a prediction. A state's shares are as our DFT code divides it among the atoms, and another division would give other shares.", "caution": "Some of these results are doubtful; see the notes after them.", "zero_of_the_shifts": "The blank only adds HfO₂ to HfO₂, which should shift nothing, yet its vacuum step lies 0.26 ± 0.05 V from that of the stack with no layer, for an unknown cause. So the zero of these shifts is unsure by about that much, and those from the blank were mostly more negative than the measured ones.", "threshold_shift_of_all_cells_V": {"mean": -0.321, "standard_error": 0.068, "cells": 128, "mean_from_the_stack_with_no_layer": -0.056}, "r2SCAN": {"vacuum_step_hafnia_less_silica_eV": -0.524, "slab_gap_eV": 4.002, "highest_filled_state_shares": {"O": 0.96, "Si": 0.0, "Hf": 0.04, "Dy": 0.0, "Y": 0.0}, "lowest_empty_state_shares": {"O": 0.44, "Si": 0.0, "Hf": 0.55, "Dy": 0.01, "Y": 0.01}, "threshold_shift_V": -0.845, "largest_force_left_eV_per_angstrom": 0.086, "dopants": {"Dy": {"effective_coordination_number": 5.25, "oxygen_bond_angstrom": 2.265, "share_of_its_oxygens_on_Si": 0.33, "share_of_its_oxygens_on_Hf": 0.62}, "Y": {"effective_coordination_number": 5.47, "oxygen_bond_angstrom": 2.253, "share_of_its_oxygens_on_Si": 0.08, "share_of_its_oxygens_on_Hf": 0.75}}, "Si_O_Si_bridges": 43, "oxygens_on_one_Si": 10, "O_O_bonds": 0}, "structure_from_the_learned_potentials": {"cell_angstrom": [10.5, 10.5, 29.0], "elements": "O O Si O O O O Si Si O O Si O O O Si O O Si Si Si O O Si O O O Si O O Si Si O O O O O Si Si O O O Si Si O O Si O O Si O O O O O O O O O Si O Si Si O O O O Si Si O O Si Hf O O O Hf Hf O O O Hf O Hf O Hf Hf O O Hf Hf O O O O Hf O O O O Hf Hf O Hf Hf O O O O O O O O O Hf Hf Hf Hf O O O O O Hf O O Hf O O O O Hf O O O Hf Hf O O O Hf O O O Dy O Dy O O O Dy O O Dy O Y O O Dy Y O Dy O O", "tags": "10001011101011000110110111110011001110110101000100010101111001010000100011221212111121222222212221121212211211221112122212211111111212221122122111111111111111111111", "positions_angstrom": [[10.102, 1.918, 11.168], [0.514, 7.755, 7.924], [7.578, 5.099, 5.962], [5.448, 2.96, 7.316], [0.04, 9.978, 10.44], [6.96, 9.418, 5.745], [9.53, 7.797, 11.609], [6.549, 1.595, 11.988], [2.588, 0.6, 9.266], [1.35, 4.02, 5.378], [8.994, 10.218, 12.47], [0.034, 3.964, 6.362], [1.266, 1.511, 9.176], [1.574, 10.394, 13.096], [3.249, 5.728, 5.608], [6.077, 6.374, 8.216], [7.47, 6.648, 5.388], [9.953, 6.052, 9.751], [10.393, 1.018, 9.874], [3.808, 7.034, 6.372], [4.498, 3.789, 11.357], [5.162, 2.386, 11.815], [5.039, 7.69, 5.543], [5.416, 9.355, 11.896], [1.118, 6.07, 11.843], [8.009, 9.387, 10.068], [3.132, 4.024, 12.112], [5.426, 6.479, 11.239], [6.71, 7.757, 7.649], [0.316, 5.029, 7.554], [6.852, 10.45, 9.64], [2.51, 9.728, 11.946], [4.504, 6.445, 7.746], [2.979, 3.756, 7.449], [7.151, 1.318, 10.512], [2.844, 0.33, 10.829], [9.125, 5.283, 12.264], [4.164, 3.02, 8.273], [9.981, 6.265, 11.367], [7.373, 2.348, 13.173], [4.05, 3.232, 5.125], [1.988, 6.299, 9.376], [5.555, 2.891, 5.71], [9.224, 9.311, 11.17], [9.461, 0.794, 8.556], [3.743, 1.508, 8.682], [9.966, 0.881, 7.026], [5.491, 9.781, 10.318], [0.534, 10.145, 6.714], [2.902, 4.169, 5.858], [2.411, 9.718, 8.453], [6.157, 6.384, 9.812], [6.595, 4.036, 5.198], [5.651, 4.982, 11.908], [0.008, 2.388, 6.75], [6.211, 0.087, 12.666], [5.97, 7.808, 12.028], [3.818, 6.597, 11.177], [1.983, 8.375, 11.233], [0.559, 6.25, 8.564], [9.084, 4.483, 5.796], [7.461, 7.837, 15.514], [1.488, 8.949, 7.368], [4.463, 3.804, 9.703], [8.576, 0.774, 6.216], [6.12, 1.372, 5.535], [6.996, 5.216, 7.497], [7.029, 0.372, 6.471], [2.261, 6.824, 10.881], [2.605, 8.134, 6.482], [6.599, 0.377, 8.095], [6.583, 7.89, 6.024], [10.422, 1.093, 13.001], [0.187, 9.208, 19.552], [6.453, 5.49, 23.867], [1.534, 0.242, 22.061], [1.752, 5.125, 18.75], [2.645, 8.989, 22.343], [8.835, 4.283, 15.428], [9.31, 3.74, 21.862], [2.986, 0.203, 17.982], [1.721, 7.35, 16.385], [5.662, 4.059, 17.131], [1.665, 1.73, 18.411], [4.01, 1.992, 23.831], [10.015, 7.404, 19.861], [0.058, 0.238, 23.448], [4.064, 0.242, 21.867], [9.259, 1.991, 23.822], [2.648, 1.991, 22.352], [7.894, 5.489, 22.339], [9.257, 5.494, 23.818], [6.454, 8.985, 23.867], [4.725, 1.109, 15.43], [1.201, 1.99, 23.875], [5.309, 0.236, 23.452], [4.061, 3.739, 21.868], [0.904, 9.155, 16.077], [8.172, 4.22, 18.604], [6.78, 3.737, 22.06], [3.994, 7.344, 19.753], [5.308, 7.236, 23.445], [3.055, 6.53, 17.873], [5.308, 3.738, 23.453], [7.896, 1.988, 22.344], [5.6, 6.647, 18.789], [2.755, 3.49, 18.207], [1.531, 3.74, 22.061], [5.361, 9.064, 19.599], [5.43, 1.51, 18.834], [9.308, 7.238, 21.856], [6.781, 0.238, 22.057], [0.113, 5.331, 20.088], [2.91, 8.964, 20.228], [6.808, 2.756, 18.163], [0.056, 3.739, 23.45], [9.507, 9.78, 16.315], [2.644, 5.491, 22.345], [1.2, 5.492, 23.869], [9.312, 0.243, 21.86], [6.393, 7.939, 16.746], [4.059, 7.237, 21.861], [6.453, 1.986, 23.871], [4.123, 0.259, 19.695], [0.546, 6.751, 18.041], [0.202, 3.775, 17.937], [9.339, 0.159, 19.538], [8.174, 8.98, 20.29], [2.854, 5.695, 20.278], [3.959, 9.368, 12.609], [2.759, 1.674, 20.177], [0.056, 7.239, 23.442], [8.218, 9.772, 17.917], [1.527, 7.24, 22.05], [4.011, 8.987, 23.817], [7.894, 8.988, 22.337], [9.611, 3.504, 19.782], [0.174, 1.813, 19.857], [6.778, 7.239, 22.05], [1.202, 8.986, 23.867], [6.96, 8.258, 18.722], [9.26, 8.99, 23.812], [4.009, 5.492, 23.823], [10.273, 0.77, 17.615], [7.712, 4.676, 13.679], [1.875, 1.857, 16.258], [6.826, 0.875, 14.922], [0.5, 2.824, 13.895], [7.694, 1.893, 16.646], [7.649, 9.371, 15.021], [2.949, 10.319, 15.771], [9.544, 0.725, 14.878], [0.922, 5.934, 15.337], [1.832, 4.613, 13.754], [8.983, 7.644, 16.114], [3.884, 2.994, 16.351], [8.453, 6.86, 18.822], [3.553, 4.78, 15.233], [4.923, 6.205, 16.576], [9.291, 5.612, 17.074], [3.458, 8.108, 15.782], [10.11, 2.539, 15.99], [8.093, 1.988, 20.011], [6.927, 6.525, 14.725]]}, "structure_after_r2SCAN": {"cell_angstrom": [10.5, 10.5, 29.0], "elements": "O O Si O O O O Si Si O O Si O O O Si O O Si Si Si O O Si O O O Si O O Si Si O O O O O Si Si O O O Si Si O O Si O O Si O O O O O O O O O Si O Si Si O O O O Si Si O O Si Hf O O O Hf Hf O O O Hf O Hf O Hf Hf O O Hf Hf O O O O Hf O O O O Hf Hf O Hf Hf O O O O O O O O O Hf Hf Hf Hf O O O O O Hf O O Hf O O O O Hf O O O Hf Hf O O O Hf O O O Dy O Dy O O O Dy O O Dy O Y O O Dy Y O Dy O O", "tags": "10001011101011000110110111110011001110110101000100010101111001010000100011221212111121222222212221121212211211221112122212211111111212221122122111111111111111111111", "positions_angstrom": [[10.025, 1.85, 11.17], [0.514, 7.755, 7.924], [7.578, 5.099, 5.962], [5.448, 2.96, 7.316], [0.014, 9.939, 10.453], [6.96, 9.418, 5.745], [9.527, 7.712, 11.587], [6.461, 1.406, 11.936], [2.594, 0.592, 9.277], [1.35, 4.02, 5.378], [8.797, 10.095, 12.317], [0.034, 3.964, 6.362], [1.263, 1.488, 9.225], [1.55, 10.122, 13.047], [3.249, 5.728, 5.608], [6.077, 6.374, 8.216], [7.47, 6.648, 5.388], [9.948, 6.032, 9.725], [10.371, 0.99, 9.879], [3.808, 7.034, 6.372], [4.472, 3.662, 11.304], [5.101, 2.236, 11.729], [5.039, 7.69, 5.543], [5.375, 9.151, 11.809], [1.115, 5.972, 11.799], [8.024, 9.23, 9.89], [3.062, 3.872, 11.958], [5.416, 6.326, 11.23], [6.71, 7.757, 7.649], [0.316, 5.029, 7.554], [6.833, 10.301, 9.586], [2.49, 9.561, 11.852], [4.504, 6.445, 7.746], [2.979, 3.756, 7.449], [7.11, 1.141, 10.486], [2.852, 0.246, 10.828], [9.15, 5.148, 12.196], [4.164, 3.02, 8.273], [9.986, 6.18, 11.348], [7.275, 2.098, 13.145], [4.05, 3.232, 5.125], [2.002, 6.199, 9.323], [5.555, 2.891, 5.71], [9.165, 9.187, 11.063], [9.461, 0.794, 8.556], [3.743, 1.508, 8.682], [9.966, 0.881, 7.026], [5.486, 9.567, 10.226], [0.534, 10.145, 6.714], [2.902, 4.169, 5.858], [2.411, 9.718, 8.453], [6.16, 6.297, 9.805], [6.595, 4.036, 5.198], [5.623, 4.821, 11.869], [0.008, 2.388, 6.75], [6.094, -0.094, 12.573], [5.983, 7.645, 12.014], [3.814, 6.477, 11.159], [1.958, 8.259, 11.064], [0.559, 6.25, 8.564], [9.084, 4.483, 5.796], [7.312, 7.412, 15.274], [1.488, 8.949, 7.368], [4.504, 3.794, 9.666], [8.576, 0.774, 6.216], [6.12, 1.372, 5.535], [6.996, 5.216, 7.497], [7.029, 0.372, 6.471], [2.265, 6.694, 10.837], [2.605, 8.134, 6.482], [6.599, 0.377, 8.095], [6.583, 7.89, 6.024], [10.36, 0.785, 12.898], [0.102, 8.69, 19.319], [6.351, 4.906, 23.583], [1.432, -0.342, 21.777], [1.675, 4.588, 18.49], [2.543, 8.405, 22.058], [8.742, 3.839, 15.245], [9.209, 3.156, 21.578], [2.919, -0.38, 17.692], [1.646, 6.888, 16.189], [5.562, 3.545, 16.845], [1.589, 1.128, 18.156], [3.908, 1.408, 23.547], [9.935, 6.883, 19.615], [-0.044, -0.346, 23.164], [3.962, -0.342, 21.583], [9.157, 1.407, 23.538], [2.546, 1.408, 22.067], [7.793, 4.905, 22.055], [9.156, 4.91, 23.534], [6.352, 8.401, 23.583], [4.651, 0.63, 15.216], [1.1, 1.406, 23.591], [5.207, -0.348, 23.168], [3.959, 3.155, 21.583], [0.807, 8.663, 15.842], [8.068, 3.728, 18.404], [6.678, 3.153, 21.776], [3.925, 6.775, 19.484], [5.206, 6.653, 23.161], [2.985, 5.998, 17.616], [5.207, 3.154, 23.168], [7.794, 1.405, 22.06], [5.531, 6.108, 18.48], [2.64, 2.924, 17.97], [1.429, 3.156, 21.777], [5.294, 8.501, 19.387], [5.333, 0.963, 18.549], [9.206, 6.654, 21.572], [6.679, -0.346, 21.773], [0.04, 4.791, 19.828], [2.82, 8.371, 19.926], [6.697, 2.279, 17.962], [-0.046, 3.156, 23.166], [9.423, 9.292, 16.07], [2.543, 4.907, 22.061], [1.098, 4.908, 23.585], [9.21, -0.341, 21.576], [6.237, 7.529, 16.49], [3.957, 6.653, 21.577], [6.351, 1.402, 23.587], [4.049, -0.322, 19.414], [0.479, 6.273, 17.833], [0.096, 3.29, 17.678], [9.243, -0.371, 19.29], [8.092, 8.429, 20.014], [2.79, 5.113, 20.002], [3.914, 9.12, 12.506], [2.679, 1.074, 19.897], [-0.046, 6.655, 23.158], [8.13, 9.256, 17.656], [1.426, 6.656, 21.766], [3.909, 8.403, 23.533], [7.793, 8.404, 22.053], [9.529, 2.974, 19.522], [0.089, 1.284, 19.596], [6.677, 6.655, 21.766], [1.1, 8.402, 23.583], [6.875, 7.735, 18.454], [9.158, 8.406, 23.528], [3.907, 4.908, 23.538], [10.187, 0.234, 17.381], [7.706, 4.337, 13.512], [1.778, 1.304, 16.019], [6.758, 0.469, 14.795], [0.396, 2.48, 13.803], [7.676, 1.444, 16.495], [7.529, 8.932, 14.749], [2.858, 9.833, 15.476], [9.471, 0.289, 14.691], [0.759, 5.51, 15.172], [1.691, 4.265, 13.61], [8.829, 7.171, 15.86], [3.77, 2.485, 16.12], [8.375, 6.352, 18.559], [3.389, 4.297, 15.034], [4.836, 5.71, 16.3], [9.22, 5.158, 16.858], [3.357, 7.595, 15.492], [9.984, 2.083, 15.852], [7.998, 1.438, 19.737], [6.758, 6.086, 14.51]]}, "notes_on_the_results": {"known_limit": "Where our DFT code holds a lanthanide's 4f shell in the core, it uses pslibrary's PAW files with an added f projector. That projector was set by agreement with VASP, so a repeat in VASP isn't wholly independent. "}, "run_times": ["melt and quench of 2 cells with the learned potential PET-MAD, 64 runs (164 atoms): 2,912 to 4,964 s each on 4 vCPUs (AMD EPYC, Intel Xeon).", "r²SCAN relaxation in our DFT code, 128 runs (164 atoms): 131 to 1,145 s each on 16 vCPUs (AMD EPYC, Intel Xeon).", "HSE06 single point in our DFT code, 4 runs (164 atoms): 548 to 1,209 s each on 16 vCPUs (AMD EPYC, Intel Xeon)."]}